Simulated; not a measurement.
{"title": "Selective deposition: a molecule's loss from a full layer of EtI [iodoethane] on amorphous Al₂O₃ with 7.2 OH per nm², by H₂ [hydrogen]", "notation": "A star marks what is bound to the surface. Where an atom or a bond is called the face's, it may be the layer's.", "scope": "Only a few sorts of loss were searched, and “the by-product” is whatever leaves the layer. No other isomer of what leaves was searched.", "series": [{"series": "Selective deposition: a molecule's loss from a layer of EtI [iodoethane] on each surface, by H₂ [hydrogen]", "what_changes": "the surface"}, {"series": "Selective deposition: a molecule's loss from a layer of each inhibitor on amorphous Al₂O₃ with 7.2 OH per nm², by H₂ [hydrogen]", "what_changes": "the inhibitor"}, {"series": "Selective deposition: a molecule's loss from a layer of EtI [iodoethane] on amorphous Al₂O₃ with 7.2 OH per nm², by each co-reactant", "what_changes": "the co-reactant"}], "method": {"slab": "The slab was cut from a glass that the learned potential PET-MAD-S 1.6 quenched from the melt, and that r²SCAN+rVV10 relaxed to zero stress. Its lower part is held, and carries three split water molecules. That potential placed the water, and annealed the slab, and r²SCAN+rVV10 then chose among several forms. It carries a layer of C₂H₅ from EtI, held by C–O bonds, in place of some of the face's H (EtI + H* → C₂H₅* + HI), with 5 in the cell, or 4.5 per nm². Learned potentials proposed that packing, and it's full by our own criterion. For each sort of loss up to three molecules were tried, from the half that the potential finds better held (or the nearest pairs, for a disulfide), and the easiest is given. A weaker one may go sooner, and the last ones later. For this record DFT relaxed all but the 52 held atoms of the slab's 141 (Al₃₆C₁₀H₃₄O₆₁), in a periodic cell of 10.36 by 10.70 Å at 90° (1.11 nm²) that is 30 Å high.", "dft": "Plane-wave PAW DFT, with a cutoff of 540 eV (around which the plane waves fade out), the Γ point alone, Gaussian smearing of 0.01 eV and a dipole correction. Each gas is one molecule in a box, at the same cutoff. Structures were converged on r²SCAN+rVV10's own forces, to 0.03 eV/Å unless a doubt says otherwise, by our optimiser, in which a learned potential only chooses the next point. Each energy is then a single point with a search for lower electronic states, magnetic ones included. The values in HSE06-D3(BJ), optB88-vdW, rev-vdW-DF2 and ωB97M-V are such single points on r²SCAN+rVV10's structures, and not those methods' own minima or saddles.", "search_for_poses": "The bound state is the lowest unreacted one that the searches for reactions met, so only places near the reacting sites were tried.", "search_for_reactions": "The sorts of reaction were chosen by rule, from the molecule's groups and the face's sites. Each was searched with the potential PET-MAD (PET-MAD-S 1.6, learned from r²SCAN without spin), with D3(BJ) added, from many docked starts at a few sites of each kind, by climbing from half-made bonds and by driving them. DFT followed the likeliest paths of the likeliest sorts, going by their tops and by how firmly their products are held. A product is its own path's, where one was joined, and a lower one may lie at another site. A saddle has a negative curvature in DFT, and was followed down on both sides. No barrier was searched for between the gas, the bound state and a path's own start. A lower path, or another reaction altogether, may exist.", "warnings": "The optimiser's points go through the program's interface for dynamics, which can warn of a trajectory's energy whenever the search jumps to an unrelated structure. A real change of electronic state at a given structure shows against its single point, and is then listed as a doubt.", "states": "All of these are r²SCAN+rVV10's, unless a key names another method. An atom's number is its place in the cell, and a bonded neighbour is any atom within about 1.3 times the sum of the covalent radii, which at a saddle can be a mere contact. Energies count from the surface before the step, with any arriving gas far away. An imaginary wavenumber is from DFT's curvature along a direction that the optimiser's model gave, so its size is a lower limit. A slab's gap and edges are those of the whole thin slab at its k-points, surface states and underside included, so they aren't the material's own. Where a molecule has no bound empty level, its LUMO is a state of its box. The dipole is the whole cell's, and is positive where its positive end is on top. Lists of vibrations hold the other atoms still, and so can give a smaller imaginary one. Positions are those of the molecule and the atoms that hold it, with the vacuum along +z."}, "known_errors": ["This method's transition states missed our check against measurements: r²SCAN+rVV10 put 18 of 19, mostly of small molecules on silicon and metals, lower against the gas than experiments do, and was off by 0.38 eV on average (76% of their mean size, or 3.7 decades in a rate at 250 °C), and rev-vdW-DF2 by 0.30 eV (59%). A second check judged r²SCAN+rVV10's mean errors by pass marks that we fixed beforehand. Its measurements are mostly of small molecules, and its desorptions mostly of weakly bound ones, near 200 K. The 55 free-energy barriers to desorption from metals were 22% off, mostly too high, which passes, but is no better than guessing one value for all (rev-vdW-DF2 was 30% off, mostly too low, and misses). Without Au and Ag r²SCAN+rVV10's error is 32%, which would miss. The 31 on bare oxides and graphite were 18% off, which passes (rev-vdW-DF2 was 29% off, and misses). The 20 prefactors of desorption were 1.5 decades off, mostly too high, which only just passes, but is no better than guessing one value for all. The 16 free-energy barriers to a first reaction on metals were 26% off, mostly too low, which misses (rev-vdW-DF2 was 26% off, mostly too low, and misses). The 14 free-energy barriers to a layer's decomposition on metals were 51% off, mostly too high, which misses, and is no better than guessing one value for all (rev-vdW-DF2 was 50% off, and misses). The worst was four times too high, in a perfect layer that left its fragments no free site, and 3 more layers gave no value. The 10 chances that a precursor reacts at a collision were 4.2 decades off, too high in 8, which misses, and is no better than guessing one value for all (rev-vdW-DF2 was 4.0 decades off, too high in 8, and misses). About half of those references are our estimates from the dose that saturates a face, whereas the calculation is for its best site. The 12 chances that H₂ or CH₄ reacts at a collision with a metal were 1.6 decades off, too high in 12, which passes (rev-vdW-DF2 was 1.0 decades off, too high in 10, and passes). The 43 full layers' densities were 27% off, which misses. On metals the outcome was right for 42 of 43 molecules that react on heating, and 18 of 27 that leave whole, which misses. Another 5 of its slowest cases hadn't ended. No rate was checked for a precursor of Mo, Ru or Hf, on a native oxide, or for any precursor on a layer.", "Outside the rates, energies are electronic ones, extrapolated to no smearing, with no zero-point, thermal or entropy terms and no spin–orbit coupling. They hold for this slab and coverage, and the slab's size wasn't varied for this case.", "The layer is one small, perfect patch, and its neighbours' rearranging adds noise to every energy. A molecule beside a gap, a step or an earlier loss may go much sooner. One that has made further bonds to the face or to its neighbours, which this layer leaves out, may go much later.", "These are calculated steps on ideal slabs, and no forecast of whether or where a film grows, even where the methods agree. A rule that we built on such steps called 22 of 50 published cases of selective deposition rightly (44%), where always saying “no selectivity” gets 25.", "The Al₂O₃ slab isn't in its lowest form. The values here count from the slab as it was prepared, unless they say otherwise."], "doubts": ["This is one patch of 1.1 nm² of one glass, whose sites differ from each other and from other patches'.", "Some of these results are doubtful; see the notes after them."], "binding": {"value": {"quantity": "adsorption energy, which is negative where it binds. With its sign turned it's the barrier to desorption, if none lies in the way of adsorption", "eV": {"r²SCAN+rVV10": -0.11, "HSE06-D3(BJ)": -0.14, "optB88-vdW": -0.17, "rev-vdW-DF2": -0.11, "ωB97M-V": -0.15}, "agreement": "The slab's 5 methods with dispersion agree on the sign, and span 0.06 eV, or 55% of r²SCAN+rVV10's value."}, "held_by": "no bond or hydrogen bond, going by distances", "shortest_distances_Å": {"its H to the face's O": 2.67}, "states": {"the surface alone": {"bonded_neighbours_Å": {"O69": "Al80 1.72, Al68 1.74", "Al80": "O69 1.72, O61 1.74, O46 1.78, O76 1.81"}, "bader_charges_e": {"O69": -1.64, "Al80": 2.57}, "gap_eV": {"r²SCAN+rVV10": 3.92, "HSE06-D3(BJ)": 4.94}, "band_edges_from_the_vacuum_eV": {"r²SCAN+rVV10": {"highest_filled": -5.87, "lowest_empty": -1.95}, "HSE06-D3(BJ)": {"highest_filled": -6.67, "lowest_empty": -1.73}}, "dipole_e_Å": -0.15}, "the free molecule": {"bonded_neighbours_Å": {"H142": "H143 0.74", "H143": "H142 0.74"}, "bader_charges_e": {"H142": 0.0, "H143": 0.0}, "homo_lumo_gap_eV": {"r²SCAN+rVV10": 10.91, "HSE06-D3(BJ)": 11.49}}, "the bound molecule": {"bonded_neighbours_Å": {"O69": "Al80 1.72, Al68 1.74", "Al80": "O69 1.72, O61 1.74, O46 1.78, O76 1.81", "H142": "H143 0.75", "H143": "H142 0.75"}, "bader_charges_e": {"O69": -1.64, "Al80": 2.57, "H142": -0.02, "H143": 0.02, "sum over the atoms from the gas": 0.0}, "gap_eV": {"r²SCAN+rVV10": 3.9, "HSE06-D3(BJ)": 4.92}, "dipole_e_Å": -0.15}}, "vibrations": {"method": "r²SCAN+rVV10, harmonic, with imaginary wavenumbers written as negative", "moving_atoms": "H2", "zero_point_energy_less_the_reactants_eV": 0.06, "wavenumbers_per_cm": [4371, 286, 221, 211, 171, 147]}, "positions_Å": "O46 2.48 5.65 12.57; O61 0.56 5.52 14.54; Al68 3.49 2.58 13.81; O69 2.64 3.75 14.78; O76 3.49 6.59 14.88; Al80 2.28 5.36 14.31; H142 4.17 4.47 17.72; H143 3.96 4.21 17.06"}, "reactions": [{"sort": "the group's replacement by the co-reactant", "equation": "C₂H₅O* + H₂ → C₂H₆O + H*", "reacting_bonds": {"where_the_path's_search_began": "at an Al atom bonded to five O, for the second molecule that was tried", "bonds_to_form": ["H143–O71", "H142–Al89"], "bonds_to_break": ["H142–H143"], "bonds_free_to_break_or_stay": ["O71–Al88", "O71–Al89"]}, "outcome": "One saddle was found on the path. Another proposed path has a saddle 0.15 eV lower in r²SCAN+rVV10, but was passed over, as its product was poorer or its other stages higher or not found.", "values": [{"quantity": "barrier, from the bound molecule to the highest saddle", "eV": {"r²SCAN+rVV10": 1.66, "HSE06-D3(BJ)": 1.66, "optB88-vdW": 1.76, "rev-vdW-DF2": 1.68, "ωB97M-V": 1.85}, "agreement": "The slab's 5 methods with dispersion span 0.19 eV, or 11% of r²SCAN+rVV10's value."}, {"quantity": "energy of the highest saddle, from the reactants apart", "eV": {"r²SCAN+rVV10": 1.54, "HSE06-D3(BJ)": 1.52, "optB88-vdW": 1.59, "rev-vdW-DF2": 1.56, "ωB97M-V": 1.7}, "agreement": "The slab's 5 methods with dispersion agree on the sign, and span 0.18 eV, or 12% of r²SCAN+rVV10's value."}, {"quantity": "reaction energy with all the products on the surface, from the reactants apart", "eV": {"r²SCAN+rVV10": 1.49, "HSE06-D3(BJ)": 1.42, "optB88-vdW": 1.51, "rev-vdW-DF2": 1.49, "ωB97M-V": 1.55}, "agreement": "The slab's 5 methods with dispersion agree on the sign, and span 0.13 eV, or 9% of r²SCAN+rVV10's value."}, {"quantity": "reaction energy with the by-product in the gas, from the reactants apart", "eV": {"r²SCAN+rVV10": 2.14, "HSE06-D3(BJ)": 1.97, "optB88-vdW": 2.16, "rev-vdW-DF2": 1.97, "ωB97M-V": 2.16}, "agreement": "The slab's 5 methods with dispersion agree on the sign, and span 0.19 eV, or 9% of r²SCAN+rVV10's value."}, {"quantity": "desorption energy of the by-product, which includes the surface's relaxation afterwards, with no barrier searched for", "eV": {"r²SCAN+rVV10": 0.65, "HSE06-D3(BJ)": 0.55, "optB88-vdW": 0.65, "rev-vdW-DF2": 0.48, "ωB97M-V": 0.61}, "agreement": "The slab's 5 methods with dispersion agree on the sign, and span 0.17 eV, or 26% of r²SCAN+rVV10's value."}], "states": [{"state": "the path's start", "is": "a minimum", "energy_eV": -0.07, "lengths_Å": {"H143–O71": 5.54, "H142–Al89": 4.52, "H142–H143": 0.74, "O71–Al88": 1.86, "O71–Al89": 1.85}}, {"state": "the saddle", "is": "a saddle", "energy_eV": 1.54, "lengths_Å": {"H143–O71": 1.2, "H142–Al89": 1.69, "H142–H143": 1.02, "O71–Al88": 1.88, "O71–Al89": 2.56}, "angles_deg": {"H142–H143–O71": 167, "Al88–O71–H143": 128, "Al89–O71–H143": 45, "H143–H142–Al89": 86, "O71–Al89–H142": 58}, "imaginary_wavenumber_per_cm": 560, "bonded_neighbours_Å": {"O71": "H143 1.20, C136 1.45, Al88 1.88", "Al88": "O61 1.81, O82 1.86, O71 1.88, O50 1.97, O70 1.97, O56 1.98", "Al89": "H142 1.69, H143 1.92, O90 1.79, O81 1.80, O78 1.94, O56 1.95", "H142": "Al89 1.69", "H143": "O71 1.20, Al89 1.92"}, "bader_charges_e": {"O71": -1.29, "Al88": 2.6, "Al89": 2.57, "H142": -0.57, "H143": 0.45}, "gap_eV": {"r²SCAN+rVV10": 3.86, "HSE06-D3(BJ)": 4.88}, "dipole_e_Å": -0.2}, {"state": "the path's end", "is": "a minimum", "energy_eV": 1.49, "lengths_Å": {"H143–O71": 1.03, "H142–Al89": 1.63, "H142–H143": 1.31, "O71–Al88": 1.93, "O71–Al89": 2.74}, "bonded_neighbours_Å": {"O71": "H143 1.03, C136 1.47, Al88 1.93", "Al88": "O61 1.80, O82 1.86, O71 1.93, O50 1.95, O56 1.96, O70 1.97", "Al89": "H142 1.63, O81 1.79, O90 1.80, O78 1.97, O56 2.02", "H142": "Al89 1.63", "H143": "O71 1.03"}, "bader_charges_e": {"O71": -1.28, "Al88": 2.6, "Al89": 2.54, "H142": -0.69, "H143": 0.58}, "gap_eV": {"r²SCAN+rVV10": 3.88, "HSE06-D3(BJ)": 4.92}, "dipole_e_Å": -0.17}, {"state": "the surface after the step", "is": "a minimum", "lengths_Å": {"H142–Al89": 1.75}, "bonded_neighbours_Å": {"Al88": "H142 1.78, O61 1.80, O82 1.86, O50 1.95, O70 1.96, O56 1.97", "Al89": "H142 1.75, O90 1.81, O81 1.84, O56 1.86, O78 1.90", "H142": "Al89 1.75, Al88 1.78"}, "bader_charges_e": {"Al88": 2.57, "Al89": 2.56, "H142": -0.79}, "gap_eV": {"r²SCAN+rVV10": 3.88, "HSE06-D3(BJ)": 4.9}, "band_edges_from_the_vacuum_eV": {"r²SCAN+rVV10": {"highest_filled": -6.05, "lowest_empty": -2.17}, "HSE06-D3(BJ)": {"highest_filled": -6.86, "lowest_empty": -1.96}}, "dipole_e_Å": -0.3, "other_bonds_since_the_reactants": "Al88–H142 formed"}, {"state": "the leaving gas", "is": "a molecule of C₂H₆O", "lengths_Å": {"H143–O71": 0.96}, "bonded_neighbours_Å": {"O71": "H143 0.96, C136 1.43", "H143": "O71 0.96"}, "bader_charges_e": {"O71": -1.11, "H143": 0.56}, "homo_lumo_gap_eV": {"r²SCAN+rVV10": 6.35, "HSE06-D3(BJ)": 6.97}}], "vibrations_at_its_top": {"method": "r²SCAN+rVV10, harmonic, with imaginary wavenumbers written as negative", "moving_atoms": "C2H7AlO", "zero_point_energy_less_the_reactants_eV": 0.15, "wavenumbers_per_cm": [3125, 3103, 3078, 3029, 3015, 1830, 1630, 1507, 1482, 1479, 1466, 1412, 1398, 1328, 1217, 1165, 1112, 1039, 868, 810, 708, 588, 521, 485, 386, 349, 305, 277, 233, 163, 139, 118, -507]}, "positions_Å": {"the saddle": "O50 10.62 7.41 12.65; O56 8.63 5.94 13.61; O61 10.96 5.53 14.53; O70 8.85 8.58 14.01; O71 9.35 6.87 16.24; O78 6.53 7.09 14.77; O81 5.95 4.64 14.87; O82 11.42 8.09 15.13; Al88 10.01 7.06 14.49; Al89 7.52 5.46 15.14; O90 8.69 4.12 15.33; C135 9.62 5.65 18.38; C136 10.27 6.49 17.30; H137 8.77 6.16 18.83; H138 10.37 5.50 19.17; H139 9.32 4.68 18.01; H140 10.66 7.42 17.73; H141 11.10 5.94 16.85; H142 7.41 5.94 16.76; H143 8.28 6.47 16.59", "the surface after the step": "O50 10.62 7.41 12.64; O56 8.60 5.91 13.48; O61 10.90 5.51 14.53; O70 8.82 8.57 13.96; O78 6.51 7.13 14.82; O81 6.04 4.71 14.90; O82 11.29 8.02 15.18; Al88 9.92 7.02 14.42; Al89 7.64 5.61 15.04; O90 8.66 4.15 15.34; H142 8.84 6.66 15.78"}}, {"sort": "the group's removal with the co-reactant", "equation": "C₂H₅* + H₂ → C₂H₆ + H*", "outcome": "DFT joined no sound path from the reactants to the product. A further search near the proposed top found a saddle.", "values": [{"quantity": "barrier, from the bound molecule to the highest saddle", "eV": {"r²SCAN+rVV10": 3.59, "HSE06-D3(BJ)": 3.75, "optB88-vdW": 3.48, "rev-vdW-DF2": 3.43, "ωB97M-V": 3.89}, "agreement": "The slab's 5 methods with dispersion span 0.46 eV, or 13% of r²SCAN+rVV10's value."}, {"quantity": "energy of the highest saddle, from the reactants apart", "eV": {"r²SCAN+rVV10": 3.47, "HSE06-D3(BJ)": 3.61, "optB88-vdW": 3.31, "rev-vdW-DF2": 3.31, "ωB97M-V": 3.73}, "agreement": "The slab's 5 methods with dispersion agree on the sign, and span 0.42 eV, or 12% of r²SCAN+rVV10's value."}, {"quantity": "reaction energy with the by-product in the gas, from the reactants apart", "eV": {"r²SCAN+rVV10": -1.15, "HSE06-D3(BJ)": -1.15, "optB88-vdW": -0.95, "rev-vdW-DF2": -1.07, "ωB97M-V": -1.12}, "agreement": "The slab's 5 methods with dispersion agree on the sign, and span 0.20 eV, or 17% of r²SCAN+rVV10's value."}], "states": [{"state": "the saddle", "lengths_Å": {"C122–H142": 2.12, "H143–O103": 1.05, "H142–H143": 1.21, "C122–O103": 2.07}, "imaginary_wavenumber_per_cm": 943, "bonded_neighbours_Å": {"O103": "H143 1.05, Al75 1.74", "C122": "H126 1.08, H127 1.08, C121 1.48", "H142": "none", "H143": "O103 1.05"}, "bader_charges_e": {"O103": -1.35, "C122": 0.11, "H142": -0.41, "H143": 0.54}, "gap_eV": {"r²SCAN+rVV10": 2.07, "HSE06-D3(BJ)": 2.91}, "dipole_e_Å": -0.44}, {"state": "the surface after the step", "is": "a minimum", "lengths_Å": {"H143–O71": 0.98}, "bonded_neighbours_Å": {"O71": "H143 0.98, Al89 1.85, Al88 1.87", "H143": "O71 0.98"}, "bader_charges_e": {"O71": -1.51, "H143": 0.63}, "gap_eV": {"r²SCAN+rVV10": 3.93, "HSE06-D3(BJ)": 4.96}, "band_edges_from_the_vacuum_eV": {"r²SCAN+rVV10": {"highest_filled": -6.0, "lowest_empty": -2.06}, "HSE06-D3(BJ)": {"highest_filled": -6.8, "lowest_empty": -1.85}}, "dipole_e_Å": -0.22}]}], "rates": {"about": "Rates are by transition-state theory, from each named method's energies on r²SCAN+rVV10's structures, with a value for each temperature. The spread is the range of the methods' logarithms. rev-vdW-DF2 and optB88-vdW are close kin, so their agreement shows little. Gases are ideal, with their translation, rigid rotation, symmetry number and spin. Calculated vibrations are r²SCAN+rVV10's harmonic ones, of the whole molecule and of the surface's light atoms that it engages. A small imaginary one counts as real, and any under 50 cm⁻¹ is raised to that. Estimated vibrations come from a rule of ours, which turns a gas's rigid motions into soft vibrations and is fitted to calculated ones, so their prefactors are only typical ones. On 919 calculated states, most of them outside that fit, it misses the free energy's thermal part by 12% on average (about 13-fold in a rate at 280 °C), and by far more with bulky ligands, so it's shifted to match a like calculated state where there is one. Every site is taken to cover 0.2 nm², to match the calculated one, to ignore its neighbours and to trap each molecule that strikes it while it's empty. Desorption follows from that by detailed balance. “At once” marks a constant over kT/h, about 10¹³ s⁻¹, where this theory fails and no spread is given. A reaction's rate is how fast an unreacted site is converted for good, if that were its only reaction. A layer's group that leaves as a molecule counts as lost only once it's in the gas. The rate includes the wait for a molecule, so it can't exceed the collisions, and methods that all reach that limit may still differ on the barrier. Tunnelling, other conformers and a weakly bound molecule's free gliding are left out, so the spread isn't the whole error. These are single steps on an ideal face, and not rates of growth.", "celsius": [150, 250, 350, 450], "gas_pressure_Pa": 10, "log10_collisions_with_a_site_per_second": [5.3, 5.2, 5.2, 5.1], "the_whole_molecule": {"vibrations": "calculated", "entropy_of_adsorption_J_per_mol_K_at_250_C_and_1_bar": -80, "desorption": {"log10_prefactor_per_second_at_250_C": 13.2, "arrhenius_activation_energy_eV_at_250_C": {"r²SCAN+rVV10": 0.02, "rev-vdW-DF2": 0.02, "optB88-vdW": 0.07, "HSE06-D3(BJ)": 0.04, "ωB97M-V": 0.06}, "log10_rate_constant_per_second": {"r²SCAN+rVV10": [12.9, 13.0, 13.0, 13.0], "rev-vdW-DF2": [12.9, 13.0, 13.0, 13.0], "optB88-vdW": [12.3, 12.5, 12.6, 12.6], "HSE06-D3(BJ)": [12.6, 12.8, 12.8, 12.8], "ωB97M-V": [12.4, 12.6, 12.7, 12.7], "spread": [0.6, 0.5, 0.4, 0.4]}}, "log10_share_of_sites_taken_if_it_did_not_react": {"r²SCAN+rVV10": [-7.7, -7.8, -7.8, -7.9], "rev-vdW-DF2": [-7.7, -7.8, -7.8, -7.9], "optB88-vdW": [-7.0, -7.3, -7.4, -7.5], "HSE06-D3(BJ)": [-7.4, -7.6, -7.6, -7.7], "ωB97M-V": [-7.2, -7.4, -7.5, -7.6], "spread": [0.7, 0.5, 0.4, 0.4]}}, "reactions": [{"equation": "C₂H₅O* + H₂ → C₂H₆O + H*", "vibrations": "calculated", "over_its_transition_state_from_the_bound_molecule": {"log10_prefactor_per_second_at_250_C": 10.0, "arrhenius_activation_energy_eV_at_250_C": {"r²SCAN+rVV10": 1.65, "rev-vdW-DF2": 1.67, "optB88-vdW": 1.75, "HSE06-D3(BJ)": 1.65, "ωB97M-V": 1.85}, "log10_rate_constant_per_second": {"r²SCAN+rVV10": [-9.7, -5.9, -3.3, -1.5], "rev-vdW-DF2": [-9.9, -6.1, -3.5, -1.7], "optB88-vdW": [-10.9, -6.8, -4.1, -2.2], "HSE06-D3(BJ)": [-9.7, -5.9, -3.4, -1.5], "ωB97M-V": [-12.0, -7.8, -4.9, -2.9], "spread": [2.3, 1.9, 1.6, 1.4]}}, "log10_reverse_rate_constant_per_second": {"r²SCAN+rVV10": ["at once", 12.9, 12.9, 12.9], "rev-vdW-DF2": [12.7, 12.7, 12.8, 12.8], "optB88-vdW": [12.6, 12.6, 12.7, 12.7], "HSE06-D3(BJ)": [12.4, 12.5, 12.5, 12.6], "ωB97M-V": [11.8, 12.0, 12.1, 12.2], "spread": [null, 0.9, 0.8, 0.7]}, "desorption_of_its_by_product": {"log10_prefactor_per_second_at_250_C": 18.2, "arrhenius_activation_energy_eV_at_250_C": {"r²SCAN+rVV10": 0.57, "optB88-vdW": 0.57}, "log10_rate_constant_per_second": {"r²SCAN+rVV10": [11.4, 12.8, "at once", "at once"], "rev-vdW-DF2": ["at once", "at once", "at once", "at once"], "optB88-vdW": [11.5, 12.8, "at once", "at once"], "HSE06-D3(BJ)": [12.6, "at once", "at once", "at once"], "ωB97M-V": [11.9, "at once", "at once", "at once"]}}, "log10_chance_that_a_colliding_molecule_reacts_before_it_leaves": {"r²SCAN+rVV10": [-24.1, -19.3, -16.4, -14.5], "rev-vdW-DF2": [-22.9, -19.1, -16.5, -14.7], "optB88-vdW": [-24.3, -19.6, -16.8, -14.9], "HSE06-D3(BJ)": [-22.5, -18.7, -16.2, -14.4], "ωB97M-V": [-24.7, -20.4, -17.6, -15.6], "spread": [2.2, 1.7, 1.4, 1.2]}, "log10_rate_per_site_per_second_if_it_were_the_only_reaction": {"r²SCAN+rVV10": [-18.9, -14.1, -11.3, -9.4], "rev-vdW-DF2": [-17.6, -13.9, -11.3, -9.5], "optB88-vdW": [-19.1, -14.4, -11.6, -9.7], "HSE06-D3(BJ)": [-17.3, -13.5, -11.0, -9.2], "ωB97M-V": [-19.4, -15.2, -12.4, -10.5], "spread": [2.1, 1.7, 1.4, 1.3]}}, {"equation": "C₂H₅* + H₂ → C₂H₆ + H*", "vibrations": "calculated and estimated", "over_its_transition_state_from_the_bound_molecule": {"log10_prefactor_per_second_at_250_C": 10.0, "log10_rate_constant_per_second": {"r²SCAN+rVV10": [-33.3, -25.0, -19.4, -15.3], "rev-vdW-DF2": [-31.4, -23.5, -18.1, -14.2], "optB88-vdW": [-32.0, -24.0, -18.5, -14.6], "HSE06-D3(BJ)": [-35.2, -26.5, -20.7, -16.5], "ωB97M-V": [-36.9, -27.9, -21.8, -17.4], "spread": [5.5, 4.4, 3.7, 3.2]}}, "log10_rate_per_site_per_second_if_it_were_the_only_reaction": {"r²SCAN+rVV10": [-41.0, -32.8, -27.2, -23.2], "rev-vdW-DF2": [-39.1, -31.2, -25.9, -22.1], "optB88-vdW": [-39.1, -31.2, -25.9, -22.1], "HSE06-D3(BJ)": [-42.6, -34.1, -28.3, -24.2], "ωB97M-V": [-44.0, -35.3, -29.3, -25.0], "spread": [4.9, 4.1, 3.4, 2.9]}}]}, "notes_on_the_results": {"doubts": ["The layer is crowded, in that its weakest molecule gains 0.3 eV less than a lone one in r²SCAN+rVV10. Any one molecule's loss can relieve that, so a fast loss may only thin the layer."]}, "run_times": ["r²SCAN+rVV10 relaxation, with the learned potential PET-MAD choosing the steps, 10 runs (134 to 143 atoms): 43 to 158 s each on 16 vCPUs (AMD EPYC, Intel Xeon).", "r²SCAN+rVV10 single point, with a search for lower electronic states, 15 runs (134 to 143 atoms): 38 to 252 s each on 16 vCPUs (AMD EPYC, Intel Xeon).", "r²SCAN+rVV10 relaxation of a molecule in the DFT code, with the learned potential PET-MAD choosing the steps, 3 runs (2 to 9 atoms): 13 to 46 s each on 8 vCPUs (AMD EPYC, Intel Xeon).", "r²SCAN+rVV10 single point of a molecule in the DFT code, with a search for lower electronic states, 3 runs (2 to 9 atoms): 18 to 53 s each on 8 vCPUs (AMD EPYC, Intel Xeon).", "search for the step's paths with the learned potential PET-MAD and D3(BJ), 2 runs (143 atoms): 4,480 to 5,811 s each on 32 vCPUs (AMD EPYC, Intel Xeon).", "r²SCAN+rVV10 search for saddles and their ends in the DFT code, with the learned potential PET-MAD choosing the steps, 2 runs (143 atoms): 1,616 to 2,770 s each on 16 vCPUs (Intel Xeon).", "anneals by molecular dynamics, and relaxations with a learned potential, and not DFT, 2 runs (134 to 135 atoms): 67 to 90 s each on one shared H100.", "rev-vdW-DF2 single point of a molecule in the DFT code, with a search for lower electronic states, 3 runs (2 to 9 atoms): 10 to 74 s each on 8 vCPUs (AMD EPYC, Intel Xeon).", "optB88-vdW single point of a molecule in the DFT code, with a search for lower electronic states, 3 runs (2 to 9 atoms): 10 to 71 s each on 8 vCPUs (AMD EPYC, Intel Xeon).", "HSE06-D3(BJ) single point of a molecule in the DFT code, with a search for lower electronic states, 3 runs (2 to 9 atoms): 9 to 61 s each on 8 vCPUs (AMD EPYC, Intel Xeon).", "ωB97M-V single point of a molecule in the DFT code, with a search for lower electronic states, 3 runs (2 to 9 atoms): 25 to 113 s each on 8 vCPUs (AMD EPYC, Intel Xeon).", "rev-vdW-DF2 single point, with a search for lower electronic states, 4 runs (135 to 143 atoms): 43 to 492 s each on 16 vCPUs (Intel Xeon).", "optB88-vdW single point, with a search for lower electronic states, 4 runs (135 to 143 atoms): 36 to 122 s each on 16 vCPUs (AMD EPYC, Intel Xeon).", "HSE06-D3(BJ) single point, with a search for lower electronic states, 4 runs (135 to 143 atoms): 225 to 425 s each on 16 vCPUs (AMD EPYC, Intel Xeon).", "ωB97M-V single point, with a search for lower electronic states, 4 runs (135 to 143 atoms): 381 to 1,329 s each on 16 vCPUs (AMD EPYC, Intel Xeon).", "rev-vdW-DF2 single points on 4 structures in the DFT code, with a search for lower electronic states (143 atoms): 617 s on 16 vCPUs (Intel Xeon).", "optB88-vdW single points on 4 structures in the DFT code, with a search for lower electronic states (143 atoms): 367 s on 16 vCPUs (Intel Xeon).", "HSE06-D3(BJ) single points on 4 structures in the DFT code, with a search for lower electronic states (143 atoms): 658 s on 16 vCPUs (AMD EPYC).", "ωB97M-V single points on 4 structures in the DFT code, with a search for lower electronic states (143 atoms): 2,730 s on 16 vCPUs (Intel Xeon).", "search for the lowest product with the learned potential PET-MAD and D3(BJ) (143 atoms): 511 s on 32 vCPUs (AMD EPYC).", "r²SCAN+rVV10 search near a path's top in the DFT code, with the learned potential PET-MAD choosing the steps, 2 runs (143 atoms): 180 to 529 s each on 16 vCPUs (AMD EPYC, Intel Xeon).", "r²SCAN+rVV10 force constants by finite differences in the DFT code, 6 runs (134 to 143 atoms): 183 to 1,395 s each on 16 vCPUs (Intel Xeon).", "r²SCAN+rVV10 force constants by finite differences in the DFT code, 2 runs (2 to 9 atoms): 25 to 290 s each on 8 vCPUs (AMD EPYC)."]}